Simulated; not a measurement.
{"formula": "Cu2MgSiS4", "space_group": "Pmn2_1", "property": "large polarons", "method": {"name": "r²SCAN, by Fröhlich's model and Feynman's solution of it, from the band masses, the Born charges and the vibrations at Γ", "program": "dft", "known_error": "In our tests on six simple semiconductors and halides, the electrons' coupling lay within 20% of the value that follows from measurements in five (listed by Devreese, arXiv:cond-mat/0004497) and was half of it in CuCl (whose measured phonon we took from memory), and holes, edges of d or f bands and compounds of Pb, Bi or Po weren't tested."}, "notes": ["Masses are in electron masses, at the polar phonons' energy from each band edge, and α is the Fröhlich coupling. The model leaves out short-range forces, which can trap a carrier whatever its α.", "Here k is in the reciprocal vectors of the cell that is given.", "The remaining notes are on the crystal's structure and ground state.", "r²SCAN puts Cu's and Ag's filled d levels too high, so such a compound's gap is typically 0.6 to 1.1 eV too narrow, and can close."], "structure": {"cell": {"a": 7.543, "b": 6.405, "c": 6.17}, "sites": [["Cu", "4b", 0.2479, 0.1767, 0], ["Mg", "2a", 0, 0.3438, 0.4894], ["Si", "2a", 0, 0.6782, 0.9919], ["S", "2a", 0, 0.3589, 0.8887], ["S", "2a", 0, 0.6953, 0.3389], ["S", "4b", 0.2284, 0.8381, 0.8691]], "relaxed_in": "r²SCAN", "starting_structure": "a measured one from the Crystallography Open Database"}, "values": {"electron_frohlich_coupling": 0.379, "electron_polaron_binding_meV": 18, "electron_polaron_mass_m_e": 0.31, "hole_frohlich_coupling": 0.803, "hole_polaron_binding_meV": 39, "hole_polaron_mass_m_e": 1.4, "mean_longitudinal_polar_phonon_meV": 47}, "ground_state": {"method": "r²SCAN", "program": "dft", "energy_above_hull_meV_per_atom": 2, "magnetic_order": "none"}, "notes_on_the_results": {"notes": ["ε∞ is 6.03 and ε₀ is 8.03, and 1/ε∞ − 1/ε₀, as a mean over directions, is 0.0415. The longitudinal polar modes that screen most lie between 27 and 67 meV.", "Electrons, at Γ: the conductivity mass is 0.29, and α uses ⟨√m⟩² = 0.28. Summed over the polar modes, α is 0.38, and with a mean phonon of 47 meV the length √(ħ/2mω) is 17.0 Å. The polaron is bound by 18.0 meV, and its mass is 0.31.", "Holes, at Γ: the conductivity mass is 1.2, and α uses ⟨√m⟩² = 1.3. Summed over the polar modes, α is 0.80, and with a mean phonon of 48 meV the length √(ħ/2mω) is 7.8 Å. The polaron is bound by 38.8 meV, and its mass is 1.4. With the band's anisotropy, the coupling adds to the polaron's mass, to first order, as α = 1.07 would in a round band. By direction and band, the masses run from about 0.43 to 2.9 or more, so one mass stands for them only roughly. Another valley at the zone-boundary point k = (0, 0.5, 0), 0.08 eV further from the gap, is left out.", "Each band within 0.12 eV of an edge is calculated out to 0.4 Å⁻¹ from it, and interpolated smoothly between the calculated directions. The conductivity mass is from the carriers' mean squared speed in those bands, by Boltzmann's weights. Their kT is set to two fifths of the phonons' energy, so that a parabolic band's current would be carried at that energy.", "For the coupling and the range of masses, a band is taken as a parabola in each direction, which understates α and the polaron's mass where it flattens further out. Where it doesn't reach the phonons' energy, the parabola is fitted where it comes nearest to that, and is rough. In the coupling, a split-off band counts by its Boltzmann factor at 300 K, or is left out if it's over 0.04 eV away and flat in some direction. A polaron's mass is the conductivity mass times the factor that Feynman's whole solution gives for the ellipsoid that best fits its band."]}, "run_times": {"this_property": ["r²SCAN DFPT Γ-point phonons, permittivity and Born charges with their ground state (16 atoms, 54 k-points, 360-point k-mesh for the field's response in a reduced basis): 7.5 min on 16 vCPUs (AMD EPYC).", "r²SCAN single point with band energies (16 atoms, 36 k-points, bands at 56 k-points): 16 s on 16 vCPUs (Intel Xeon).", "r²SCAN single point with band energies, 4 runs (16 atoms, 36 k-points): from 16 s to 21 s (both of those: bands at 4 k-points) on 4 vCPUs (AMD EPYC), summing to 74 s.", "Together these used 2.1 vCPU-hours."]}}